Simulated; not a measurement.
{"formula": "Zn4SeS3", "space_group": "P-43m", "property": "quasiparticle band gap", "method": {"name": "G₀W₀ from r²SCAN, without phonons or spin–orbit coupling, but for the values that name the coupling", "program": "dft", "known_error": "In our tests on 44 semiconductors without heavy atoms, none an oxide, G₀W₀ from r²SCAN missed the measured band gap by 0.15 eV on average, and was more often too wide."}, "notes": ["For the gap with spin–orbit coupling, each band edge is moved as the coupling moves it in r²SCAN.", "Excitons absorb light below this gap: by some tens of meV in a covalent semiconductor, by up to several tenths of an eV in an oxide, and by 1 to 4 eV where molecular ions or separate groups, such as NO₂⁻ or VO₄³⁻, hold them.", "The DFT code gives the quasiparticle levels, and our own scripts extrapolate them in plane waves and k-points and interpolate them onto a denser mesh of k-points."], "structure": {"cell": {"a": 5.459}, "sites": [["Zn", "4e", 0.2563, 0.2563, 0.2563], ["Se", "1a", 0, 0, 0], ["S", "3c", 0, 0.5, 0.5]], "relaxed_in": "r²SCAN", "starting_structure": "an ordered model of a disordered alloy, made by putting other elements into a structure from the Materials Project or the Crystallography Open Database and relaxing it with the learned potential PET-OMat"}, "values": {"band_gap_eV": 3.35, "gap_type": "direct", "valence_top_at": "Γ", "conduction_bottom_at": "Γ", "least_direct_gap_eV": 3.35, "numerical_error_eV": 0.06, "quasiparticle_weight_at_valence_top": 0.78, "quasiparticle_weight_at_conduction_bottom": 0.81, "gap_between_the_same_states_in_r²SCAN_eV": 2.4, "gap_between_the_same_states_with_bare_exchange_eV": 9.5, "band_gap_with_spin_orbit_eV": 3.3, "least_direct_gap_with_spin_orbit_eV": 3.3}, "ground_state": {"method": "r²SCAN", "program": "dft", "energy_above_hull_meV_per_atom": 8, "band_gap_eV": 2.4, "magnetic_order": "none"}, "notes_on_the_results": {"notes": ["On 54 k-points, with the screening and the empty bands cut off at 100 eV, G₀W₀'s gap is an unconverged 3.29 eV. Extrapolating the mesh, from 27 and 54 points, changes that by +0.02 eV. Extrapolating the basis, by runs with harder PAW files and cutoffs of up to 260 eV on a coarser mesh, and by a remainder that is fitted to higher cutoffs in small cells, changes it by +0.03 eV. The numerical error is about ±0.06 eV, mostly from the basis."]}, "run_times": {"this_property": ["G₀W₀@r²SCAN quasiparticle energies with their ground state, 6 runs (8 atoms): from 5 s (4 k-points, 410 bands, 100 eV screening cutoff) to 40 s (4 k-points, 1,606 bands, 260 eV screening cutoff) on 4 vCPUs (AMD EPYC), summing to 2.1 min.", "r²SCAN single point with band energies (8 atoms, 54 k-points, bands at 6 k-points): 5 s on 4 vCPUs (AMD EPYC).", "r²SCAN+SOC single point with band energies (8 atoms, 54 k-points, with a search for the band edges over many further k-points): 8 s on 16 vCPUs (AMD EPYC).", "Together these used 11 vCPU-minutes."]}}